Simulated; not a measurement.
{"formula": "Sr2CuO2F2", "space_group": "I4/mmm", "property": "band gap", "method": {"name": "HSE06, without phonons or spin–orbit coupling", "program": "dft", "known_error": "In our tests on nine magnetic oxides of copper, HSE06's gap was always wider than the measured one, by 1.4 eV on average."}, "notes": ["Whether the gap is direct is judged in the zone of the magnetic cell, which is twice as large as the crystal's primitive cell and folds its bands.", "Excitations within a partly filled d shell can absorb light far below this gap.", "The remaining notes are on the crystal's structure and ground state.", "r²SCAN can choose the wrong magnetic order, or give one to a crystal that really has none."], "caution": "The crystal's structure or ground state is in some doubt; see the notes after the results.", "structure": {"cell": {"a": 3.834, "c": 13.45}, "sites": [["Sr", "4e", 0, 0, 0.3734], ["Cu", "2a", 0, 0, 0], ["O", "4c", 0, 0.5, 0], ["F", "4e", 0, 0, 0.1895]], "relaxed_in": "r²SCAN", "starting_structure": "a calculated one from the Open Quantum Materials Database"}, "values": {"band_gap_eV": 2.92, "gap_type": "indirect", "least_direct_gap_eV": 3.79, "sizes_of_the_largest_moments_within_atomic_spheres_μB": {"Cu": 0.67}}, "ground_state": {"method": "r²SCAN", "program": "dft", "energy_above_hull_meV_per_atom": 52, "band_gap_eV": 0.59, "magnetic_order": "antiferromagnetic"}, "notes_on_the_results": {"notes": ["The remaining notes are on the crystal's structure and ground state.", "Another structure of this formula, one from the Materials Project in space group I4/mmm too but with its atoms arranged differently, lies 29 meV per atom below the crystal."]}, "run_times": {"this_property": ["HSE06 single point with band energies (14 atoms, 36 k-points, bands at 6 k-points, spin-polarised): 20 s on 16 vCPUs (AMD EPYC)."]}}